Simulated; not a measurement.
{"formula": "Rb4CaCd3Br12", "space_group": "Im-3m", "property": "relaxed structure and formation energy", "method": {"name": "r²SCAN+rVV10", "program": "dft"}, "notes": ["A learned potential took the relaxation's first steps, and DFT finished it. No distortion of lower symmetry was looked for, except any that an order of spins or orbitals brings, so the crystal may be unstable against one.", "The hull is built from a list of measured and predicted phases of these elements, in the same method. Most of those were relaxed by a learned potential and then loosely by DFT, which in a few left the potential's cell as it was.", "A label such as Br1 counts that element's sites, in the structure's order.", "The formation energy is relative to bcc Rb, fcc Ca, hcp Cd and solid Br₂.", "Our list of phases has no other structure of this formula, so none was compared.", "The gap of a halide in r²SCAN+rVV10 is typically 25 to 35% too narrow, by our tests."], "caution": "Some of these results are doubtful; see the notes after them.", "structure": {"cell": {"a": 11.002}, "sites": [["Rb", "8c", 0.25, 0.25, 0.25], ["Ca", "2a", 0, 0, 0], ["Cd", "6b", 0, 0.5, 0.5], ["Br", "12d", 0.25, 0, 0.5], ["Br", "12e", 0.2545, 0, 0]], "relaxed_in": "r²SCAN+rVV10", "before_relaxation": {"source": "a calculated one from the Alexandria database", "space_group": "Im-3m", "cell": {"a": 11.225}, "sites": [["Rb", "8c", 0.25, 0.25, 0.25], ["Ca", "2a", 0, 0, 0], ["Cd", "6b", 0, 0.5, 0.5], ["Br", "12d", 0.25, 0, 0.5], ["Br", "12e", 0.2541, 0, 0]]}}, "values": {"formation_energy_eV_per_atom": -1.603, "energy_above_hull_meV_per_atom": 49, "cohesive_energy_eV_per_atom": 2.97, "band_gap_eV": 2.46, "density_g_per_cm3": 4.18, "volume_Å3_per_atom": 33.3, "magnetic_order": "none", "dimensions_of_bonding": 3, "is_polar": false, "nearest_neighbours_Å": {"Cd–Br": 2.7, "Ca–Br": 2.8, "Rb–Br": 3.89}, "neighbours": {"Rb": "12 Br at 3.89 Å [RbBr₁₂ cuboctahedron]", "Ca": "6 Br at 2.80 Å [CaBr₆ octahedron]", "Cd": "6 Br (2 at 2.70 and 4 at 2.75 Å) [CdBr₆ octahedron]", "Br1": "2 Cd at 2.75 Å (180° apart) and 4 Rb at 3.89 Å", "Br2": "1 Cd at 2.70 Å, 1 Ca at 2.80 Å and 4 Rb at 3.89 Å"}, "lowest_mixture_of_other_formulas": [{"formula": "RbCdBr3", "space_group": "Pnma", "share_of_atoms": 0.75, "formation_energy_eV_per_atom": -1.463, "structure_is_from": "the Materials Project"}, {"formula": "RbCaBr3", "space_group": "Cmcm", "share_of_atoms": 0.25, "formation_energy_eV_per_atom": -2.219, "structure_is_by_analogy": true}], "energy_above_that_mixture_meV_per_atom": 49}, "notes_on_the_results": {"notes": ["Through its 6 Br, Ca shares corners with 6 Cd. Through its 6 Br, Cd shares corners with 2 Ca and 4 Cd (Cd–Br–Cd 180°). That count leaves out Rb.", "No moments survive from a start with parallel spins.", "Whether the band gap is direct is left open, since the calculated cell is nearly 4 copies of a smaller one, whose bands it folds together."], "on_the_method": {"known_error": "On compounds with a large volume per atom in our tests, it missed measured formation enthalpies by 0.06 eV per atom and volumes by 1.7% on average. Its competing phases and elements may have used any of our builds. Put on one zero, their energies agreed within 0.13 meV per atom in nine of ten, but about one magnetic run in fifty ended in another state."}}, "run_times": {"relaxation_and_ground_state": ["The learned potential PET-MAD, first guess at the structure, which DFT may not use (20 atoms): 18 s on 4 vCPUs (Intel Xeon).", "r²SCAN+rVV10 single point (20 atoms, 3×3×3 k-mesh, spin-polarised): 37 s on 4 vCPUs (Intel Xeon).", "r²SCAN+rVV10 relaxation, 2 runs (20 atoms): 10 s (4×4×4 k-mesh, 2 steps) and 15 s (3×3×3 k-mesh, 5 steps) on 16 vCPUs (Intel Xeon).", "r²SCAN+rVV10 single point with band energies, 2 runs (20 atoms, 3×3×3 k-mesh): 6 s (bands at 8 k-points) and 18 s (bands at 22 k-points) on 16 vCPUs (Intel Xeon).", "Together these used 17 vCPU-minutes."]}}